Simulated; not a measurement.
{"formula": "Ti3TaRu2", "space_group": "P4/mmm", "property": "Bader charges", "method": {"name": "r²SCAN, with Bader's analysis of the density", "program": "our DFT code", "known_error": "In our tests on over 100 crystals, our DFT code's and VASP's mean charges of an element differed by 0.01 e in the median, and by about 0.3 e at most, in perchlorates, where our DFT code's match a calculation with all the electrons."}, "notes": ["Sites are numbered by element in the order of the structure's list, and are given only where an element's atoms differ by 0.05 e or more.", "A Bader charge is not an oxidation state: in a salt it's usually smaller, and in an alloy it also counts how the atoms share the space.", "Our own script averages the atoms' charges, and gives any maximum of the density on a bond between two like atoms of a non-metal or metalloid to those atoms.", "Electrons between the atoms, as in an electride, count as an atom's unless the density has a maximum there.", "The values leave out spin–orbit coupling."], "structure": {"cell": {"a": 3.071, "c": 9.799}, "sites": [["Ti", "1a", 0, 0, 0], ["Ti", "2g", 0, 0, 0.3111], ["Ta", "1d", 0.5, 0.5, 0.5], ["Ru", "2h", 0.5, 0.5, 0.1567]], "relaxed_in": "r²SCAN", "starting_structure": "a calculated one from the Alexandria database"}, "values": {"mean_charges_e": {"Ti": 1.28, "Ta": -0.76, "Ru": -1.53}, "charges_of_unlike_sites_e": {"Ti1": 1.44, "Ti2": 1.19}, "mean_basin_volumes_Å3": {"Ti": 9.9, "Ta": 22.2, "Ru": 20.3}}, "ground_state": {"method": "r²SCAN", "program": "our DFT code", "energy_above_hull_meV_per_atom": 28, "magnetic_order": "none"}, "run_times": {"this_property": ["Our DFT code, r²SCAN single point with Bader charges (6 atoms, 972 k-points): 17 s on 4 vCPUs (AMD EPYC)."]}}